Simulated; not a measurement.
{"formula": "Na2Ag2HgCl6", "space_group": "C2/m", "property": "orbital make-up of the electronic states", "method": {"name": "r²SCAN+rVV10, with Löwdin's projections of the states", "program": "our DFT code", "known_error": "In our tests on 61 crystals, our DFT code and VASP agreed within 0.05 eV on a centre and 1 point on a share nine times in ten, but another choice of orbitals often changes a share by 10 to 60% of itself, and typically moves a centre by 0.1 eV, or by 0.3 for an early metal's d and 0.7 for a metal's p."}, "notes": ["Our DFT code projects the states on free atoms' orbitals, made orthogonal by Löwdin's method, and our own script averages over energy, so counts and shares are approximate.", "A shell's centre is the mean energy of the middle 80% of its filled states, over all its element's atoms, and its marks are the means around their 10% and 90% points. Its count includes its share of the bonds, so a formally empty shell has one too.", "Energies are from the valence-band top, and states are counted down to −12 eV, or −17 for Hg 5d and Cl 3p. A shell may have gaps between its marks, so its centre is a mean and needn't be a level. Weight in a distant band can pull a mark far out, and the centre too.", "The shares of the highest filled and the lowest empty state are means over any states that are degenerate with them. Those within 0.3 eV can differ, since a flatter band nearby can outweigh that state.", "These states are calculated without spin–orbit coupling, which would split Hg 5d.", "The remaining notes are on the crystal's structure and ground state.", "r²SCAN+rVV10 puts Cu's and Ag's filled d levels too high, so such a compound's gap is typically 1 to 2 eV too narrow, and can close."], "caution": "Some of these results are doubtful; see the notes after them.", "values": {"filled_shells": {"Ag 4d": {"electrons_per_atom": 9.9, "centre_eV": -1.68, "lower_mark_eV": -3.4, "upper_mark_eV": -0.3}, "Hg 5d": {"electrons_per_atom": 10.0, "centre_eV": -5.96, "lower_mark_eV": -6.3, "upper_mark_eV": -4.1}, "Cl 3p": {"electrons_per_atom": 5.6, "centre_eV": -2.61, "lower_mark_eV": -4.2, "upper_mark_eV": -0.8}}, "shares_within_0.3_eV_of_the_valence_band_top_percent": {"Ag 4d": 49, "Cl 3p": 47, "Hg 5d": 2, "the rest": 2}, "shares_within_0.3_eV_of_the_conduction_band_bottom_percent": {"Cl 3p": 26, "Ag 4d": 2, "the rest": 72}, "shares_of_the_highest_filled_state_percent": {"Cl 3p": 51, "Ag 4d": 47, "Hg 5d": 2, "the rest": 1}, "shares_of_the_lowest_empty_state_percent": {"Cl 3p": 22, "Ag 4d": 2, "the rest": 76}}, "structure": {"cell": {"a": 6.768, "b": 11.826, "c": 6.648, "beta": 108.89}, "sites": [["Na", "4g", 0, 0.3346, 0], ["Ag", "4h", 0, 0.1724, 0.5], ["Hg", "2a", 0, 0, 0], ["Cl", "4i", 0.2356, 0, 0.7594], ["Cl", "8j", 0.2408, 0.167, 0.2491]], "relaxed_in": "r²SCAN+rVV10", "starting_structure": "a calculated one from the Alexandria database"}, "ground_state": {"method": "r²SCAN+rVV10", "program": "our DFT code", "energy_above_hull_meV_per_atom": 19, "magnetic_order": "none"}, "notes_on_the_results": {"notes": ["The rest of the states lies in shells that aren't named, such as most elements' outer s, or in no orbital, as between the atoms. At the conduction-band bottom it is so large that the named shells are a poor description. Most metals' empty p shells aren't projected on, so their neighbours' counts and shares take in part of that weight."]}, "run_times": {"this_property": ["Our DFT code, r²SCAN+rVV10 single point with density of states (11 atoms, 100 k-points, 900-point k-mesh for the density of states): 31 s on 16 vCPUs (Intel Xeon)."]}}